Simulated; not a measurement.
{"formula": "CdZn2S3", "space_group": "Cc", "property": "point defect", "of": {"defect": "In on Cd's site"}, "method": {"name": "HSE06 supercell at one k-point, with the atoms held where r²SCAN left them after a search in PBEsol, and corrected for its size", "program": "VASP 6.6.1, with our DFT code for the band gap and the permittivities, and pydefect 0.10.1 for the correction", "known_error": "Twenty donors' levels were 0.13 eV from measured ones on average, but the eight deeper than 0.1 eV were 0.3 off and the worst 1.2."}, "notes": ["Charges from +1 to −1 were calculated, in a supercell of 48 atoms whose images lie 10.3 Å apart. There, at one mean-value k-point, away from Γ, VASP relaxed eleven defect structures with PBEsol, and then, with r²SCAN, the best at each charge that the defect held. A relaxation stops, often at its first step in the second functional, once it is predicted to gain under 4 meV more in the first or 8 meV in the second, and that gain is counted. One that runs out of steps may have up to 50 meV left. The size correction (after Kumagai and Oba) uses a static permittivity of 8.8 to 8.9 by axis.", "Only the nearest neighbours are listed, so longer bonds may be left out.", "The remaining notes are on the crystal's structure and ground state.", "The gap in r²SCAN is typically 20 to 30% too narrow, by our tests."], "caution": "Some of these results are doubtful; see the notes after them.", "values": {"host_band_gap_eV": 2.82, "stable_charges": [1, 0], "further_charges_may_be_stable": true, "transition_levels": [{"charges": "+1/0", "above_valence_band_eV": 2.79, "below_conduction_band_eV": 0.03, "kind": "shallow donor"}]}, "structure": {"cell": {"a": 6.787, "b": 11.804, "c": 6.76, "beta": 109.08}, "sites": [["Cd", "4a", 0, 0.0869, 0], ["Zn", "4a", 0.0004, 0.417, 0.0028], ["Zn", "4a", 0.0017, 0.2547, 0.5038], ["S", "4a", 0.1053, 0.4185, 0.3696], ["S", "4a", 0.1357, 0.2625, 0.8717], ["S", "4a", 0.1386, 0.0947, 0.3946]], "relaxed_in": "r²SCAN", "starting_structure": "a calculated one from the Alexandria database"}, "ground_state": {"method": "r²SCAN", "program": "our DFT code", "energy_above_hull_meV_per_atom": 10, "magnetic_order": "none"}, "notes_on_the_results": {"notes": ["VASP then ran HSE06 on four of the defect's structures and on the perfect cell, with the atoms held. Those are the states that were stable in r²SCAN or might become so, and the hybrid hasn't tested any other charge. The valence-band top is the perfect cell's highest level, moved by r²SCAN's step from its k-point to the true top, and the gap of 2.8 eV is HSE06's by our DFT code.", "As the Fermi level rises through the gap, the defect's charge goes from +1 to 0. (+1/0) is shallow: no deeper state of its electron was found, and a hydrogen-like model with a calculated band mass of 0.19 free-electron masses binds it by roughly 0.033 eV. No negative state was found to be stable in the gap (but no starting structure put a second electron into the first one's distortion).", "Counting from the valence-band top, the study from r²SCAN's energies, in the same gap, has (+1/0) at 2.55 eV. That study's energy at a charge of 0 isn't plain r²SCAN's, whose self-interaction tends to spread a carrier. The trapped electron's energy is taken from its orbital, as calculated in the same structure without that carrier. Not all of that study's levels are settled.", "At a charge of +1, it has 4 S at 2.49 Å, where Cd had 4 S at 2.53 Å.", "A shallow level's depth isn't the hybrid's own, since the model takes its mass and permittivity from the study in r²SCAN. HSE06 often makes so wide a gap too narrow, by a few tenths of an eV or, in the widest, by over 2 eV, so levels may lie further from one edge or both than is given, and one just inside the true gap may be missed."]}, "run_times": {"this_property": ["Our DFT code, r²SCAN single point (12 atoms, 36 k-points): 7 s on 4 vCPUs (AMD EPYC 9R45).", "Our DFT code, HSE06 single point (12 atoms, 36 k-points): 59 s on 16 vCPUs (AMD EPYC).", "Our DFT code, r²SCAN single point with band energies (12 atoms, 80 k-points, bands at 4 k-points): 21 s on 4 vCPUs (AMD EPYC).", "Our DFT code, r²SCAN DFPT Γ-point phonons, permittivity and Born charges with their ground state (12 atoms, 4×4×4 k-mesh, further k-points of its own for the field's response): 87 s on 16 vCPUs (AMD EPYC).", "pydefect, finite-size charge corrections, 18 runs: 2 to 3 s each on 4 vCPUs, summing to 41 s.", "Its runs, timed or not, include those on the perfect crystal, and the semilocal search for the defect's structures."]}}